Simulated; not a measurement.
{"formula": "HfV2Ni9", "space_group": "P4/mmm", "property": "magnetocrystalline anisotropy and orbital moments", "method": {"name": "r²SCAN with spin–orbit coupling, in the projected form, by second variation, summed by tetrahedra", "program": "dft", "known_error": "On 20 ferromagnetic metals in our tests, given their measured structures and orders, it had the measured easy direction for 16 and the anisotropy constant within a factor of two for 10, but another order can reverse its sign. r²SCAN has no unique form for spins that can tilt. On 60 random magnets with small cells, in the DFT code but with smearing, older PAW data and coarser k-meshes, the spin–orbit part in its multicollinear form, which we trust less, differed from the projected form's by a median of 21%, and had the other sign for 6. In the projected form, second variation came within 10% of self-consistent runs for 56 of the 58 of those that had both."}, "notes": ["With so heavy an element, second variation can be a third off a self-consistent result.", "The anisotropy is for 0 K, and includes the dipolar energy. We haven't tested the orbital moments against measurements.", "The remaining notes are on the crystal's structure and ground state.", "r²SCAN can give a metal moments that are too large, or that the real one lacks, and can choose the wrong order."], "values": {"anisotropy_constant_MJ_per_m3": 0.15, "anisotropy_energy_meV_per_magnetic_atom": 0.066, "easy_axis": "c", "direction_is_clear_of_the_k_point_error": true, "orbital_moments_μB": {"spins along c": {"V": -0.006}, "spins along a": {"V": -0.007}}}, "structure": {"cell": {"a": 3.596, "c": 10.714}, "sites": [["Hf", "1a", 0, 0, 0], ["V", "2g", 0, 0, 0.3392], ["Ni", "1c", 0.5, 0.5, 0], ["Ni", "2e", 0, 0.5, 0.5], ["Ni", "2h", 0.5, 0.5, 0.3382], ["Ni", "4i", 0, 0.5, 0.1779]], "relaxed_in": "r²SCAN", "starting_structure": "a calculated one from the Alexandria database"}, "ground_state": {"method": "r²SCAN", "program": "dft", "energy_above_hull_meV_per_atom": 70, "magnetic_order": "antiferromagnetic"}, "notes_on_the_results": {"notes": ["In the calculated order, spins are opposed in all of the V–V pairs at 3.45 Å and in all at 3.60 Å. The real crystal's pattern can be another.", "Spin–orbit coupling is added to the collinear state by second variation. In r²SCAN the spin moments within atomic spheres are V ±1.16 μB.", "The easy axis is c. Spins at right angles to it, along a, cost 0.066 meV per magnetic atom more, so K = 0.153 MJ/m³, to within about 0.022 from the k-points and how they are summed.", "In meV per magnetic atom, the energy along a less that along c is made of +0.046 from spin–orbit coupling in second variation with smearing, +0.019 from removing the smearing and +0.001 from the dipolar fields between the atoms (without a sample's shape). Half the change in each element's spin–orbit energy is Hf +0.028, V −0.017, Ni +0.038. That splits what two elements cause together equally between them, and would add up to the first part if second order were exact.", "Orbital moments are means over a site's atoms, projected on orthogonalised (Löwdin) atomic orbitals, in second variation, and positive where parallel to the atom's spin.", "The dipolar part is summed over the spin density of the run without spin–orbit coupling. It leaves out each atom's field on itself, taking an atom to be all the points that lie nearest to it.", "In its projected form, r²SCAN sees the spin density only along the direction that is being tested, so a tilt of the spins away from that direction has no exchange field.", "The finest k-mesh has 1,152 points. The directions' energies are summed on it by tetrahedra, which have no smearing but converge more slowly with the k-mesh. The density, the spin and orbital moments and the elements' shares have a Gaussian smearing of 0.1 eV. The PAW data and the cutoff, of 528 eV, are the defaults of the DFT code."]}, "run_times": {"this_property": ["r²SCAN single point (24 atoms, 144 k-points, spin-polarised): 46 s on 8 vCPUs (Intel Xeon).", "NumPy and SciPy, dipolar sum over the spin density: 14 s on 8 vCPUs (Intel Xeon).", "r²SCAN single point with force-theorem magnetic anisotropy, continued from the converged state (24 atoms, 144 k-points, 1,152-point k-mesh for the non-self-consistent bands, spin-polarised): 9.0 min on 8 vCPUs (Intel Xeon).", "Together these used 80 vCPU-minutes."]}}